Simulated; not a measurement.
{"formula": "LaPt2Si3", "space_group": "I4/mmm", "property": "optical response and colour of a metal", "method": {"name": "r²SCAN", "program": "dft", "known_error": "In our tests on 21 metals, its reflectance near 633 nm missed the measured one by 4 percentage points in the median, but by 19 to 28 in copper, TiN and AuAl₂, and in an earlier test by 38 in VN."}, "notes": ["The spectrum is that of independent particles, without local fields or spin–orbit coupling. The free electrons' damping isn't calculated, but taken as 0.1 eV. The transitions between bands are smeared by 0.1 eV, and their lifetimes, which would smooth peaks and dips, are left out.", "A reflectance is a flat surface's at normal incidence, and the colour is that of its mirror reflection in daylight. They and ε are means over polarisations. The film is free-standing and has that mean ε, and the sunlight is AM1.5G. The sphere is far smaller than the wavelength, and a value for a range is a mean over photon energy. The dip is the lowest clear local minimum from 390 to 750 nm, and its place is only rough.", "r²SCAN misplaces the f levels of La, so the transitions from or to them are unreliable.", "The lowest plasmon is taken as the first energy at which ε₁ rises through zero with an ε₂ under 2, or under 5 if that zero is sharp. The strongest peak of energy loss can lie far higher. Over 8 eV ε₁ often grazes zero, so the plasmon can be many eV wide, and another zero could have counted. Its energy hasn't been tested against measurement."], "structure": {"cell": {"a": 4.204, "c": 24.948}, "sites": [["La", "4e", 0, 0, 0.1481], ["Pt", "4d", 0, 0.5, 0.25], ["Pt", "4e", 0, 0, 0.4053], ["Si", "4e", 0, 0, 0.3047], ["Si", "8g", 0, 0.5, 0.0468]], "relaxed_in": "r²SCAN", "starting_structure": "a calculated one from the Alexandria database"}, "values": {"unscreened_plasma_energy_of_free_electrons_eV": 3.92, "least_unscreened_plasma_energy_over_polarisations_eV": 2.86, "polarisation_of_plasmon_and_onset": "across c", "lowest_plasmon_eV": 16.31, "interband_onset_eV": null, "reflectance_percent": {"450 nm": 46, "550 nm": 42, "633 nm": 42, "650 nm": 42}, "permittivity_at_633_nm": {"ε1": 5.1, "ε2": 13}, "dip_in_reflectance": {"wavelength_nm": 510, "reflectance_percent": 40}, "interband_ε2": {"0.5 eV": 37, "0.75 eV": 28, "1 eV": 24, "1.25 eV": 15, "1.5 eV": 12, "2 eV": 13, "3 eV": 13, "5 eV": 9.4}, "colour_CIELAB": {"L*": 71, "a*": 2, "b*": -4, "C*": 5}, "sunlight_absorbed_by_an_opaque_piece_percent": 50, "daylight_through_a_10_nm_film_percent": 33, "width_of_hyperbolic_range_eV": 0.0, "absorption_of_a_small_sphere_in_water_um2_per_um3": {"400 to 700 nm": 14, "700 to 1350 nm": 8.4}, "mean_interband_ε2_from_800_to_2500_nm": 23}, "ground_state": {"method": "r²SCAN", "program": "dft", "energy_above_hull_meV_per_atom": 95, "magnetic_order": "none"}, "notes_on_the_results": {"notes": ["The free electrons' plasma energy is 3.92 eV (4.3 across c and 2.9 along c). The plasmon is given for light polarised across c, where the crystal conducts best. That polarisation's ε₁ first rises through zero at 1.50 eV, but with an ε₂ of 14 that is too damped to count as a plasmon. The lowest zero that is sharp, or has little loss, is the plasmon at 16.31 eV.", "Up to 8 eV, the mean ε₂ of the transitions between bands has a local peak of 16 at 2.8 eV. For light polarised across c, the ε₂ of the transitions between bands is already over 1 at 0.3 eV, the lowest energy that is looked at, so no onset is given. A clear window, in which it stays under 1 just above the plasmon, is looked for only where the plasmon lies under 5 eV.", "At 633 nm, depending on the polarisation, it reflects 45% across c and 35% along c, a contrast of 10 points.", "The absorption of a small sphere of it in water has no strong, clear peak between 0.5 and 5 eV, but rises to 50 μm² per μm³ by 5 eV. The sphere's plasmon needs ε₁ near −3.5 and a small ε₂.", "From 5.14 eV to 6.62 eV, ε₁ is negative for one polarisation and positive for another, and that is the widest of several such stretches. But to count as hyperbolic it has to be larger in size than ε₂ in both, and no such range is 0.05 eV wide. Within that stretch it comes nearest at 6.02 eV, where ε is 0.81 + 7.5i across c and −0.94 + 8.8i along c."]}, "run_times": {"this_property": ["r²SCAN single point with independent-particle optics (12 atoms, 288 k-points, 171 bands, k·p interpolation between the k-points): 3.8 min on 4 vCPUs (Intel Xeon)."]}}